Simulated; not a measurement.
{"formula": "Ni2AuIn", "space_group": "I-4m2", "property": "Mössbauer parameters", "of": {"nucleus": "197Au"}, "method": {"name": "r²SCAN", "program": "dft", "known_error": "Those of linear gold(I) were 11 to 38% too small, and those of square-planar gold(III) up to 1.9 mm/s off, most of all where the measured one is near zero."}, "notes": ["Spin–orbit coupling is left out, which can move the gradients at and beside Au and In. In our tests it moved some heavy elements' by next to nothing, and Bi's in Bi₂Se₃ by over half."], "caution": "The crystal's structure or ground state is in some doubt; see the notes after the results.", "structure": {"cell": {"a": 3.839, "c": 7.847}, "sites": [["Ni", "2a", 0, 0, 0], ["Ni", "2c", 0, 0.5, 0.25], ["Au", "2b", 0, 0, 0.5], ["In", "2d", 0, 0.5, 0.75]], "relaxed_in": "r²SCAN", "starting_structure": "a calculated one from the Alexandria database"}, "values": {"sites": {"Au": {"isomer_shift_mm_per_s": null, "quadrupole_splitting_mm_per_s": 0.81, "Vzz_1e21_V_per_m2": 7.6, "asymmetry": 0, "Vzz_axis": "along c"}}}, "ground_state": {"method": "r²SCAN", "program": "dft", "energy_above_hull_meV_per_atom": 108, "magnetic_order": "none"}, "notes_on_the_results": {"notes": ["The parameters are for atoms at rest. Velocities are for the γ ray of 77.3 keV. The splitting has the sign of eQVzz, for the ground level's tabulated quadrupole moment Q of +547 mb (Stone, IAEA, INDC(NDS)-0833, 2021).", "At Au the isomer shift comes out as +2.35 mm/s.", "By Löwdin's projections in the DFT code, Au's d orbitals hold 9.63 electrons, and dxy + dx²−y² − (dxz + dyz)/2 − dz² is +0.03, with z along the axis of Vzz. These counts move charge from anions to cations, so they compare only between sites with like neighbours, and to about 0.03 electron. A positive imbalance makes Vzz more positive, but uneven p orbitals, which aren't counted, often outweigh it.", "The isomer shift is against a source in Pt, from the density at the nucleus by a straight line that is fitted to the measured shifts of 12 sites. It misses those by nearly a fifth of their range, so the shift isn't given as a value.", "The remaining notes are on the crystal's structure and ground state.", "Another structure of this formula, one from the Materials Project in space group Fm-3m, lies 44 meV per atom below the crystal."]}, "run_times": {"this_property": ["r²SCAN single point with electric field gradients (4 atoms, 18,000 k-points): 2.3 min on 4 vCPUs (Intel Xeon).", "r²SCAN single point with electric field gradients on a coarser k-mesh as a check (4 atoms, 6,615 k-points): 26 s on 4 vCPUs (Intel Xeon).", "r²SCAN single point (4 atoms, 3,456 k-points): 63 s on 4 vCPUs (Intel Xeon).", "Together these used 15 vCPU-minutes."]}}